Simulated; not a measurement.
{"formula": "BP", "space_group": "F-43m", "property": "a dopant's or impurity's charge states, levels and formation energy", "of": {"defect": "As on P's site"}, "series": ["Guests on P's site in BP (F-43m)", "As on P's site in different crystals"], "results": {"r²SCAN": {"method": {"name": "r²SCAN supercell at one k-point, searched from several starting structures in PBEsol, corrected for its size, and set against HSE06's band edges, with the energies of the states that are stable or nearly so from a larger supercell of 128 atoms at four k-points", "program": "VASP 6.6.1 for the supercells and the alignment of the band edges, and our DFT code for the host's permittivities, gap in HSE06 and competing phases, with our own scripts for the search, the relaxations and the size correction", "known_error": "As it's run here, against 16 measured levels of s and p elements on a site (12 in Si or Ge), this method was 0.09 eV off on average, or 7% of the gap (34% at worst), where guessing mid-gap is 31% off. That passed our mark. It gave no value for 2 more. The tests of the method as it's run here weren't blind: the calculation, and our rules for which values count, were refined after results on those cases had been seen, though nothing was fitted to them. Formation energies were checked only for 8 interstitial 3d metals in Si, and were 0.43 eV (16%) from measured ones on average, and mostly too low.", "formation_energies": "They are VASP's, all lowered by 0.01 eV, which is our DFT code's difference from it on single points at a charge of 0, each with its own elements. That is because VASP's PAW files here are lighter."}, "values": {"host_band_gap_in_HSE06_eV": 1.96, "stable_charges": [0], "transition_levels": [], "formation_energy_with_fermi_level_at_valence_band_top_eV": {"0": 0.17}, "formation_energy_with_fermi_level_in_mid_gap_eV": 0.17, "growth_for_these_energies": {"favours_the_defect": "most", "chemical_potentials_from_elements_at_0_K_eV": {"As": 0.0, "P": -0.7}, "in_equilibrium_with": ["elemental As", "solid B₆P from the Materials Project"]}}, "bader_charges": {"method": "Bader's partition of r²SCAN's density in our DFT code, on VASP's structures and spins, in units of e. They are usually much smaller than formal charges.", "by_the_cell's_charge": {"0": {"guest": -0.26, "atom_that_it_replaces": -0.67, "nearest_neighbours": [{"element": "B", "count": 4, "mean_charge": 0.6, "in_the_perfect_crystal": 0.67}]}}}, "second_code": {"method": "Our DFT code repeated the stable states in r²SCAN as single points on VASP's structures and spins, with its own PAW files and its own energies of the elements. It then searched each for a lower electronic state, with the spin free and the atoms held. The structures, the band edges, any change in a larger supercell and any hydrogen-like estimate are taken from the first calculation, so those aren't checked.", "formation_energy_from_the_elements_in_mid_gap": {"VASP_eV": 0.89, "dft_eV": 0.87, "difference_as_percent": -1.6}, "search_by_charge": {"0": "It found no state more than 0.05 eV lower."}}}, "HSE06": {"method": {"name": "HSE06 supercell at one k-point, with the atoms relaxed from where r²SCAN left them after a search in PBEsol, and corrected for its size, with r²SCAN's changes of energy in a larger supercell of 128 atoms at four k-points", "program": "Our DFT code, after the semilocal runs in VASP 6.6.1, with our own scripts for the search, the relaxations and the size correction", "known_error": "As it's run here, against 18 measured levels of s and p elements on a site (13 in Si or Ge), this method was 0.08 eV off on average, or 9% of the gap (36% at worst), and mostly too high, where guessing mid-gap is 32% off. That passed our mark. The tests of the method as it's run here weren't blind: the calculation, and our rules for which values count, were refined after results on those cases had been seen, though nothing was fitted to them."}, "values": {"host_band_gap_eV": 1.96, "stable_charges": [0], "transition_levels": []}}, "DD-RSH-CAM": {"method": {"name": "DD-RSH-CAM supercell at one k-point, with the atoms relaxed from where r²SCAN left them after a search in PBEsol, and corrected for its size, with r²SCAN's changes of energy in a larger supercell of 128 atoms at four k-points", "program": "Our DFT code, after the semilocal runs in VASP 6.6.1, with our own scripts for the search, the relaxations and the size correction", "known_error": "As it's run here, against 16 measured levels of s and p elements on a site (13 in Si or Ge), this method was 0.10 eV off on average, or 10% of the gap (42% at worst), and mostly too high, where guessing mid-gap is 31% off. That passed our mark. It gave no value for 2 more. The tests of the method as it's run here weren't blind: the calculation, and our rules for which values count, were refined after results on those cases had been seen, though nothing was fitted to them."}, "values": {"host_band_gap_eV": 1.95, "stable_charges": [0], "transition_levels": []}}}, "agreement": "The functionals r²SCAN, HSE06 and DD-RSH-CAM agree that this defect stays neutral, with no donor or acceptor level. These results aren't independent: the hybrids start from r²SCAN's structures and spins, or from each other's, and try no other charge, and r²SCAN takes HSE06's band edges.", "formation_energy_from_the_elements_in_mid_gap": {"about": "The guest comes from its element at 0 K, and any atom that it replaces returns to its own, so no compound limits their chemical potentials. The Fermi level is in the middle of HSE06's gap, and each method has its own lowest charge there. The elements have r²SCAN's structures and magnetic orders in each method, but for weak moments and moves worth under 0.05 eV, and any change that r²SCAN found in a larger supercell is added in each. Unless it's noted otherwise, the r²SCAN and rev-vdW-DF2 values are VASP's, shifted by our DFT code's difference from it on single points in r²SCAN. The HSE06 value comes from the same code and supercells as its levels, with no dispersion forces. The rev-vdW-DF2 value comes from single points in VASP on r²SCAN's structures and spins, at each charge within 0.5 eV of the lowest in r²SCAN. HSE06's and rev-vdW-DF2's formation energies haven't been checked against measurements.", "r²SCAN": {"program": "VASP, shifted towards our DFT code", "charge": 0, "energy_eV": 0.87}, "HSE06": {"program": "our DFT code", "charge": 0, "energy_eV": 0.84, "by_charge_with_fermi_level_at_valence_band_top_eV": {"0": 0.84}}, "rev-vdW-DF2": {"program": "VASP, shifted towards our DFT code", "charge": 0, "energy_eV": 0.91}, "agreement": {"on_the_sign": "they agree", "spread_eV": 0.07, "spread_as_percent_of_the_mean_size": 8}}, "explaining_quantities": {"about": "These are for the first supercell, and the charges that came out stable, except those whose energy is only an estimate. Each functional relaxes from the last one's structure, and stops once it's predicted to gain under 8 meV more (16 in r²SCAN, after its first step), so distances may be a few hundredths of an Å off its own minimum, or still the last one's. One k-point can split bonds that should be equal, by as much as 6% for a soft centre in a narrow gap, and so a splitting of that size doesn't show a real distortion. A guest's move off its site may be false too. Orbitals are Kohn–Sham ones at the supercell's one k-point, which misses the band edges, and count from that functional's own valence-band top with no correction for the cell's charge, so they aren't transition levels. The nearest atoms needn't all be bonded.", "host_band_edges_on_r²SCAN's_structure_with_the_mean_potentials_aligned": {"r²SCAN": {"valence_band_top_eV": 0.0, "conduction_band_bottom_eV": 1.44}, "HSE06": {"valence_band_top_eV": -0.38, "conduction_band_bottom_eV": 1.58}}, "host_static_permittivity_in_r²SCAN_principal_values": [8.8, 8.8, 8.8], "r²SCAN": {"moments_and_shares": "within VASP's atomic spheres", "nearest_atoms_of_the_replaced_atom_Å": {"B": [1.96, 1.96, 1.97, 1.97]}, "by_charge": {"0": {"no_atom_moved_in_this_functional": true, "nearest_atoms_Å": {"B": [2.03, 2.03, 2.04, 2.04]}, "guest_off_its_site_Å": 0.0, "largest_move_of_a_host_atom_Å": 0.07, "the_cell's_moment_μB": 0, "highest_filled_orbital": {"eV": -0.28, "percent_on_the_guest": 3}, "lowest_empty_orbital": {"eV": 2.01, "percent_on_the_guest": 2}}}}, "HSE06": {"moments_and_shares": "Hirshfeld's and Voronoi's, in our DFT code", "nearest_atoms_of_the_replaced_atom_Å": {"B": [1.96, 1.96, 1.97, 1.97]}, "by_charge": {"0": {"no_atom_moved_in_this_functional": true, "nearest_atoms_Å": {"B": [2.03, 2.03, 2.04, 2.04]}, "guest_off_its_site_Å": 0.0, "largest_move_of_a_host_atom_Å": 0.07, "the_cell's_moment_μB": 0, "highest_filled_orbital": {"eV": -0.36, "percent_on_the_guest": 2}, "lowest_empty_orbital": {"eV": 2.55, "percent_on_the_guest": 1}}}}, "DD-RSH-CAM": {"moments_and_shares": "Hirshfeld's and Voronoi's, in our DFT code", "nearest_atoms_of_the_replaced_atom_Å": {"B": [1.96, 1.96, 1.97, 1.97]}, "by_charge": {"0": {"no_atom_moved_in_this_functional": true, "nearest_atoms_Å": {"B": [2.03, 2.03, 2.04, 2.04]}, "guest_off_its_site_Å": 0.0, "largest_move_of_a_host_atom_Å": 0.07, "the_cell's_moment_μB": 0, "highest_filled_orbital": {"eV": -0.35, "percent_on_the_guest": 2}, "lowest_empty_orbital": {"eV": 2.53, "percent_on_the_guest": 1}}}}}, "structure": {"host": {"relaxed_in": "r²SCAN", "relaxed_by": "our DFT code", "cell": {"a": 4.536}, "sites": [["B", "4a", 0, 0, 0], ["P", "4c", 0.25, 0.25, 0.25]], "starting_structure": "a measured one from the Crystallography Open Database"}, "defect_in_r²SCAN": {"supercell_vectors_Å": [[-6.804, 0.0, 6.804], [0.0, 6.804, 6.804], [-6.804, 6.804, 0.0]], "the_16_nearest_atoms_from_the_guest_by_charge_Å": {"0": [["B", -1.17, -1.17, -1.17], ["B", 1.17, 1.17, -1.17], ["B", 1.18, -1.18, 1.18], ["B", -1.18, 1.18, 1.18], ["P", 0.0, -2.28, 2.27], ["P", 0.0, 2.28, 2.27], ["P", -2.28, 0.01, 2.27], ["P", 2.28, 0.0, 2.27], ["P", -2.27, -2.28, -0.01], ["P", -2.28, 2.28, 0.0], ["P", 2.28, -2.28, 0.0], ["P", -2.27, 0.0, -2.28], ["P", 0.0, 2.28, -2.28], ["P", 2.28, 2.28, -0.01], ["P", 0.0, -2.27, -2.28], ["P", 2.28, 0.0, -2.28]]}}}, "notes": {"on all the methods": ["Charges from +2 to −2 were calculated, in a supercell of 54 atoms whose images lie 9.6 Å apart. There, at one mean-value k-point, away from Γ, VASP relaxed 19 defect structures with PBEsol, and then, with r²SCAN, the best at each charge that the defect held. A relaxation stops, often at its first step in the second functional, once it is predicted to gain under 4 meV more in the first or 8 meV in the second (16 after its first step), and that gain is counted. One that runs out of steps may have up to 50 meV left. The size correction (after Kumagai and Oba) uses a static permittivity of 8.8. Of the structures in PBEsol, 4 began from random distortions, at a charge of 0. Where PBEsol left other forms near the best there, the lowest few were relaxed in r²SCAN too. That stage found no clearly lower state that is counted.", "At a charge of 0, it has 4 B at 2.03 Å, where P had 4 B at 1.96 Å.", "An electron that might trap itself beside it wasn't sought.", "Only the nearest neighbours are listed, so longer bonds may be left out.", "Every value leaves out spin–orbit coupling, which in r²SCAN hardly changes the host's gap.", "The host was relaxed with its symmetry kept. On a coarser k-mesh that both codes took, VASP's gap with the supercell's PAW files differs from our DFT code's in HSE06 by −0.009 eV (−0.5%), and in DD-RSH-CAM by +0.012 eV (+0.6%).", "DD-RSH-CAM's share of exact exchange comes from the electronic permittivity in r²SCAN, and wasn't made self-consistent. Fitted to the screening in the random-phase approximation on r²SCAN's bands, its inverse range is 1.42 Å⁻¹.", "The search can still miss a lower structure. In 91 settled defects of a random sample, twelve further random starting structures at each charge that they held lowered the least energy at some Fermi level by over 0.1 eV in 11, in r²SCAN's first supercell. The median of those falls was 0.4 eV (17% of the gap), and the largest 1.9 eV. Counting unstable charges too, 27 of 424 states fell by over 0.1 eV. This record's values include no such further random structures.", "To scale any error here, 0.1 eV is 5.1% of this crystal's gap in HSE06. The tests and other runs of ours that the methods' notes cite mostly used earlier builds of the programs."], "on r²SCAN": ["Aligned by the mean electrostatic potential, HSE06's valence-band top lies 0.38 eV below r²SCAN's, and its conduction-band bottom 0.14 eV above r²SCAN's, whose gap is 1.44 eV with the supercell's settings. Unless it is said below, a deep level stays put while those edges move, so its depth changes by that edge's shift.", "With r²SCAN, VASP also relaxed the states that are stable or nearly so in a larger supercell, of 128 atoms whose images lie 12.8 Å apart, and corrected them likewise. That changed their energies by −0.01 eV at 0. In that cell they and the perfect crystal were last relaxed with four k-points in place of one, which by itself changed their energies by up to 0.01 eV. The results include those changes, while the structures are the first cell's. Any other charge takes the change of the nearest one that was repeated. Counting from the valence-band top, the first cell alone gave no level in the gap.", "The defect is neutral at every Fermi level, with no level in the gap.", "The chemical potentials rest on energies at 0 K in r²SCAN, by our DFT code, of the elements, the host and any competing phases, each relaxed within its symmetry and searched for lower magnetic states in small cells. Those phases were picked from lists of known and predicted crystals by earlier calculations and learned potentials' estimates, so one may have been missed. Unmeasured cells that seem to be only the host with a little of the guest weren't counted."], "on HSE06": ["Our DFT code then relaxed the perfect cell and one of the defect's structures in HSE06, on the same lattice. The perfect cell's atoms hardly moved. The valence-band top is the perfect cell's highest level, moved by HSE06's step from its k-point to the true top, and the gap of 2.0 eV is HSE06's by our DFT code.", "At each structure's end our DFT code searched for a lower electronic state, with the net spin free. The atoms were held in that search, so it can miss a state that is lower only once they have moved. For the states that count it found none more than 0.03 eV lower.", "With r²SCAN, VASP also relaxed the states that are stable or nearly so in a larger supercell, of 128 atoms whose images lie 12.8 Å apart, and corrected them likewise. That changed their energies by −0.01 eV at 0. In that cell they and the perfect crystal were last relaxed with four k-points in place of one, which by itself changed their energies by up to 0.01 eV. HSE06 wasn't run in that cell, and its energies at those charges are given the same changes. Any other charge takes the change of the nearest one that was repeated.", "The defect is neutral at every Fermi level, with no level found in the gap. No positive state was found to be stable in the gap. No negative state was found to be stable in the gap.", "Counting from the valence-band top, the study from r²SCAN's energies, in the same gap, has no level in the gap.", "The defect's own relaxation in HSE06 gained 0.00 eV at 0."], "on DD-RSH-CAM": ["Our DFT code then relaxed the perfect cell and one of the defect's structures in DD-RSH-CAM, on the same lattice. The perfect cell's atoms hardly moved. The valence-band top is the perfect cell's highest level, moved by DD-RSH-CAM's step from its k-point to the true top, and the gap of 2.0 eV is DD-RSH-CAM's by our DFT code. DD-RSH-CAM's share of exact exchange falls from 100% at short range to 11% at long range, which is the inverse of the crystal's electronic permittivity, and is half way between at 0.3 Å.", "At each structure's end our DFT code searched for a lower electronic state, with the net spin free. The atoms were held in that search, so it can miss a state that is lower only once they have moved. For the states that count it found none more than 0.03 eV lower.", "With r²SCAN, VASP also relaxed the states that are stable or nearly so in a larger supercell, of 128 atoms whose images lie 12.8 Å apart, and corrected them likewise. That changed their energies by −0.01 eV at 0. In that cell they and the perfect crystal were last relaxed with four k-points in place of one, which by itself changed their energies by up to 0.01 eV. DD-RSH-CAM wasn't run in that cell, and its energies at those charges are given the same changes. Any other charge takes the change of the nearest one that was repeated.", "The defect is neutral at every Fermi level, with no level found in the gap. No positive state was found to be stable in the gap. No negative state was found to be stable in the gap.", "Counting from the valence-band top, the study from r²SCAN's energies, in HSE06's gap of 2.0 eV, has no level in the gap.", "The defect's own relaxation in DD-RSH-CAM gained 0.00 eV at 0."]}, "run_times": ["HSE06 single point, with a search for lower states, in our DFT code (54 atoms): 39 s on 8 vCPUs (AMD EPYC).", "HSE06 relaxation, with a search for lower states, in our DFT code (54 atoms): 28 s on 8 vCPUs (AMD EPYC).", "HSE06 band edges of the host in our DFT code (2 atoms): 4 s on 16 vCPUs (AMD EPYC).", "HSE06 relaxation, with a search for lower states, in our DFT code (54 atoms): 12 s on one H200.", "DD-RSH-CAM single point, with a search for lower states, in our DFT code (54 atoms): 41 s on 8 vCPUs (AMD EPYC).", "DD-RSH-CAM relaxation, with a search for lower states, in our DFT code (54 atoms): 19 s on 8 vCPUs (AMD EPYC).", "DD-RSH-CAM band edges of the host in our DFT code (2 atoms): 5 s on 16 vCPUs (AMD EPYC).", "DD-RSH-CAM relaxation, with a search for lower states, in our DFT code (54 atoms): 13 s on one H200.", "HSE06 single point of a reference in our DFT code, 2 runs (2 to 4 atoms): 9 to 28 s each on 8 vCPUs (AMD EPYC).", "r²SCAN single point, with a search for lower states, in our DFT code, 2 runs (54 atoms): 21 to 25 s each on 8 vCPUs (AMD EPYC).", "r²SCAN single point of a reference in our DFT code, 2 runs (2 to 4 atoms): 3 to 5 s each on 8 vCPUs (AMD EPYC)."]}